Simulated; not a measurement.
{"subject": "Segregation of Si in place of Ti to the coincidence interface of C54 TiSi2(001) with two sheets of graphene", "series": ["Guests in place of Ti at the coincidence interface of C54 TiSi2(001) with two sheets of graphene, in which the guest changes", "Si in place of Ti at the interfaces of TiSi2 (C54), in which the other material or the faces that meet changes"], "method": "Plane-wave PAW r²SCAN+rVV10, at a cutoff of 390 eV, with no spin–orbit coupling, zero-point energy or entropy. The periodic cell has 111 sites and one guest for every 0.59 nm² of the interface, 8.2 Å from its images. Its size is fixed, and its second interface, whose atoms are held, is 16.0 Å away across the TiSi2. The learned potential PET-MAD proposed forms at the interface from 27 starts. r²SCAN+rVV10 relaxed 3 of those forms, mostly the likeliest to be lowest. The perfect crystal, in a cell of 96 sites, was searched likewise. A guest beside a vacancy wasn't tried, and a large one may lie lower there. Nor was it tried on the sites of the C or inside that, where it may lie lower. Relaxations ran to 0.015 eV/Å, looser than the program's default, on 6 k-points with a Gaussian smearing of 0.25 eV. Each energy is a single point on 41 k-points, at a smearing of 0.15 eV, with a search for lower electronic states, extrapolated to no smearing. In those the program solves a few k-points and interpolates to the rest, which isn't its default, and the search's trials take a coarser mesh. The other cells' meshes are about as dense. The other methods are such single points on r²SCAN+rVV10's lowest structures, scaled to their own volume of TiSi2: rev-vdW-DF2 (390 eV, lengths × 1.0059) and RPBE+D4 (390 eV, lengths × 0.9936). Neighbours are an element's atoms up to 1.25 times as far as its nearest. A segregation energy is a form's energy less that of the guest's lowest form in the perfect crystal, so a negative one means that the interface binds it. Whether the guest would dissolve or precipitate isn't tested.", "known_errors": "In our tests on 6 cases at interfaces, twice the area moved the lowest segregation energy by 0.04 eV on average (8% of the mean size, and at most 0.11 eV), and the change in the work of separation by 0.07 eV on average (8% of the mean size, and at most 0.18 eV). Harder searches on other potentials found a form over 0.05 eV lower, in the bulk or at the interface, in none of 20 random cases, and on the faces in 4 of 20. None of those tests had a compound wire or SiO2. ", "lab_check": "Too few measurements could be compared to pass or fail our segregation energies at interfaces. Against the only one, a loosely measured enthalpy at Al's interface with Al₂O₃, r²SCAN bound the guest too weakly, by 57% of the measured size.", "clean_interface": {"method": "r²SCAN+rVV10", "surface_cells_of_wire_and_partner": [1, 4], "angle_between_their_shortest_lattice_vectors_deg": 0.1, "wire_strain_percent": 0, "partner_principal_strains_percent": [-2.8, -3.4], "wire_thickness_A": 16.0, "partner_thickness_A": 6.6, "wire_atoms_in_a_full_layer": 9, "wire_atoms_added_at_the_interface": 0, "wires_outer_layers": [{"atoms": 1, "spacing_from_the_partners_first_layer_A": 2.15}, {"atoms": 8, "spacing_from_the_partners_first_layer_A": 3.26}], "pairs_across_the_interface": {"Si-C": {"shortest_A": 3.19}, "Ti-C": {"shortest_A": 2.44, "within_2.83_A": {"pairs_per_nm2": 10.2, "mean_A": 2.48}}}, "parted_face": "The faces keep the interface's own arrangement or number of atoms, so they aren't both perfect.", "work_of_adhesion_against_a_perfect_face_J_m2": 0.44, "work_of_parting_one_layer_within_the_wire_J_m2": 3.76, "found_by": "learned potentials' searches over translations and the number of the wire's formula units, with the lowest forms relaxed in r²SCAN+rVV10. The orientation and termination were chosen, and the interface was kept sharp.", "antisites": "The clean interface already has Si on a site of the crystal's Ti (2.0 Å from the plane). Sites here are named by their atoms in the clean cell. So a guest or vacancy in such an atom's place is really on the other sublattice, and its binding includes that antisite's removal, while the other element in its place restores the crystal's order."}, "in_the_perfect_crystal": [{"form": "in place of Ti", "r²SCAN+rVV10": {"site_without_the_guest": {"neighbours": "10 Si at a mean 2.66 Å and 4 Ti at a mean 3.19 Å", "Voronoi_volume_A3": 14.0}, "guest_off_that_site_A": 0.38, "guest_to_neighbours_A": {"Si": [2.43, 2.58, 2.58, 2.62, 2.7, 2.72, 2.75, 2.99], "Ti": [2.86, 3.02, 3.32, 3.57]}, "guest_Voronoi_volume_A3": 14.8, "largest_move_of_the_host_A": 0.2, "guest_Bader_charge_e": -0.02}}], "at_the_interface": [{"form": "in place of Ti, 1.7 Å from the plane (the tightest site)", "such_places_per_nm2": 1.7, "r²SCAN+rVV10": {"site_without_the_guest": {"neighbours": "6 C at a mean 2.48 Å, 4 Si at a mean 2.63 Å and 3 Ti at a mean 3.31 Å", "Voronoi_volume_A3": 14.8}, "guest_off_that_site_A": 1.36, "guest_to_neighbours_A": {"Si": [2.42, 2.5, 2.74, 2.9], "Ti": [2.57, 2.57, 2.77]}, "guest_Voronoi_volume_A3": 17.2, "largest_move_of_the_host_A": 1.13, "guest_Bader_charge_e": -0.44, "segregation_energy_eV": -2.68}}, {"form": "in place of Ti, 1.6 Å from the plane", "such_places_per_nm2": 1.7, "r²SCAN+rVV10": {"site_without_the_guest": {"neighbours": "7 Si at a mean 2.59 Å, 6 C at a mean 3.51 Å and 3 Ti at a mean 3.24 Å", "Voronoi_volume_A3": 16.2}, "guest_off_that_site_A": 0.68, "guest_to_neighbours_A": {"Si": [2.34, 2.47, 2.51, 2.6, 2.65, 2.66], "Ti": [2.77]}, "guest_Voronoi_volume_A3": 17.0, "largest_move_of_the_host_A": 0.41, "guest_Bader_charge_e": -0.05, "segregation_energy_eV": -2.25}}, {"form": "off its site, 1.1 Å from the plane, with one Ti site (the roomiest) left empty 3.0 Å away", "such_places_per_nm2": 1.7, "r²SCAN+rVV10": {"site_without_the_guest": {"neighbours": "7 Si at a mean 2.61 Å, 6 C at a mean 3.48 Å and 3 Ti at a mean 3.25 Å", "Voronoi_volume_A3": 16.3}, "guest_off_that_site_A": 3.0, "guest_to_neighbours_A": {"Si": [2.32, 2.34, 2.36], "Ti": [2.7], "C": [3.06, 3.12, 3.17, 3.29, 3.4, 3.47, 3.6, 3.65, 3.81]}, "guest_Voronoi_volume_A3": 18.1, "largest_move_of_the_host_A": 0.31, "guest_Bader_charge_e": 0.0, "segregation_energy_eV": -2.02}}], "lowest_form": {"segregation_energy_eV": {"r²SCAN+rVV10": -2.68, "rev-vdW-DF2": -2.57, "RPBE+D4": -2.93}, "agreement": "The methods agree on the sign. In r²SCAN+rVV10, rev-vdW-DF2 and RPBE+D4 the interface binds the guest. They span 0.36 eV, or 12% of the largest."}, "cohesion": {"method": "The cell is parted between its two materials by 13 Å of vacuum, with a dipole correction, and relaxed. The change in the work of separation is the guest's energy on the faces less that in its lowest form at the interface (Rice and Wang's measure), so a positive one strengthens it and a negative one embrittles it. This is ideal brittle parting, with no plasticity, and it matters only as far as the guest gathers there. r²SCAN+rVV10 relaxed 5 of the potential's forms on the faces. The two materials stay joined at the cell's second interface.", "lab_check": "This sort missed its lab check, of the sign of a guest's effect on adhesion. With the guest in the lowest form that counted on either face, r²SCAN (in some cases r²SCAN+rVV10) had the right sign in 12 of 13 cases where it lowers a measured adhesion, and in 6 of 11 where it raises one (3 of 11 before we found values on oxides' faces unsound, and stopped counting them). With the guest kept on the wire's face those were 9 of 13 and 9 of 11. Most of the measurements are loose, and a bare face can be far more reactive than a real one.", "doubts": ["Some of these results are doubtful; see the notes after them."], "with_the_guest_on_the_face_of_the_wire": {"form": "in place of Ti, 0.4 Å beneath the outermost plane of the face of TiSi2, though open to the vacuum", "r²SCAN+rVV10": {"site_without_the_guest": {"neighbours": "6 Si at a mean 2.65 Å and 3 Ti at a mean 3.00 Å"}, "guest_off_that_site_A": 0.75, "guest_to_neighbours_A": {"Si": [2.45, 2.51, 2.76, 2.89], "Ti": [2.59, 2.59, 2.75]}, "largest_move_of_the_host_A": 0.72, "guest_Bader_charge_e": -0.46, "change_in_work_function_eV": -0.03, "segregation_energy_eV": -3.32}, "change_in_work_of_separation_eV_per_guest": {"r²SCAN+rVV10": -0.64, "rev-vdW-DF2": -0.59, "RPBE+D4": -0.19}, "at_this_coverage": {"r²SCAN+rVV10": {"J_m2": -0.17, "percent_of_the_clean_work": -31.2}}, "agreement": "The methods agree on the sign. In r²SCAN+rVV10, rev-vdW-DF2 and RPBE+D4 it lowers the work of this parting, which may not be the easiest. They span 0.45 eV, or 70% of the largest."}, "with_the_guest_on_the_face_of_the_other_material": "No form there counted, so there's no value, though that parting may be the easier one.", "notes_on_the_results": {"doubts": ["So its faces are metastable, and the value of a guest that disturbs them is unsure by up to about 0.4 eV."]}}, "structure": {"about": "The lowest form at the interface, relaxed in r²SCAN+rVV10, in Å, from the guest outwards. The interface is normal to z.", "cell": [[7.103, 4.125, 0.0], [-7.145, 4.125, 0.0], [0.772, -0.391, 22.646]], "atoms": "Si 0.00 0.00 0.00; Si -0.02 -1.20 -2.10; Si 2.30 -1.00 0.01; Ti 0.00 -2.57 0.06; Ti -0.09 1.57 -2.04; Si -2.39 -1.34 0.12; Ti 2.28 1.57 0.06; Si -2.43 1.57 -0.22; Si 0.00 3.11 0.02; Si 2.30 0.20 -2.09; Si -2.49 0.05 -2.12; C 0.71 -0.33 3.36; C 0.70 1.04 3.32; C -0.47 -1.01 3.38; C -0.49 1.73 3.36; C -1.66 -0.33 3.43; C -1.67 1.05 3.42; C 1.90 -1.02 3.38; Ti 2.38 -2.56 -2.04; Ti -2.41 -2.56 -2.11; C -0.47 -2.39 3.36; C 1.89 1.73 3.32; Ti -1.23 -0.50 -4.22; Si 1.14 0.91 -4.20; Si -0.04 -3.94 -2.09; C 1.91 -2.39 3.36; C -2.85 -1.02 3.44; C 0.73 -3.08 3.32; C -0.49 3.11 3.37; C 3.09 -0.33 3.43; Si 4.68 0.35 0.12; C 3.08 1.05 3.40; Si 1.14 -1.91 -4.20; C -2.86 1.73 3.45; Si -4.86 0.02 0.02; C -1.65 -3.08 3.44; Si -1.29 2.22 -4.21; C -2.84 -2.39 3.46; C -4.04 -0.33 3.40; Si 4.78 -1.04 -2.12; Si -4.78 -1.19 -2.09; C -4.04 1.05 3.41; Si -1.18 -3.23 -4.24; Ti 3.51 -0.50 -4.22; Si -3.57 0.90 -4.21; C 4.28 -1.02 3.46; Si -3.64 -1.89 -4.24; C -5.22 -1.01 3.34; Ti 1.14 -0.50 -6.32; C 5.46 -0.33 3.44; Si -1.21 0.89 -6.33; C 0.74 -0.22 6.53; C -0.45 0.47 6.55; Si -1.26 -1.89 -6.34; C 0.75 -1.59 6.54; C -1.63 -0.22 6.59; Si 1.10 2.24 -6.33; C -0.46 1.85 6.57; C 1.93 0.47 6.57; C -0.43 -2.28 6.57; C -1.62 -1.59 6.61; C 0.73 2.53 6.57; C 1.92 1.84 6.58; C -2.82 0.47 6.62; C 1.94 -2.28 6.58; C -6.41 -0.33 3.33; C -1.64 2.53 6.63; Ti -3.60 -0.50 -6.34; Si 3.54 0.89 -6.34; C 3.12 -0.22 6.63; Ti -5.98 -0.50 -4.21; Ti -1.26 3.62 -6.34; C -2.83 1.84 6.64; C 3.13 -1.59 6.63; C -0.43 -3.65 6.59; C -2.81 -2.28 6.64; Si -3.65 2.23 -6.33; C -4.01 -0.22 6.63; C -4.00 -1.59 6.62; C 4.30 0.47 6.66; C -5.20 0.47 6.60; Si -0.08 0.18 -8.44; C 5.49 -0.22 6.64; Si -5.96 0.89 -6.33; Ti -0.03 -2.57 -8.45; Si 2.37 -1.18 -8.44; Si -2.38 -1.19 -8.45; Ti 2.32 1.56 -8.45; Ti -2.43 1.56 -8.44; Si -0.03 2.94 -8.44; C -6.38 -0.22 6.58; Si 4.66 0.18 -8.45; Si -4.83 0.18 -8.44; Ti -0.46 -0.90 9.94; Si -0.58 1.89 9.98; Si 2.02 0.45 9.98; Si -2.72 0.44 9.99; Si 1.80 -2.22 9.99; Si -0.03 -1.17 -10.56; Si -2.95 -2.23 9.99; Si -0.32 -3.69 9.99; Ti -0.05 1.56 -10.60; Si 2.31 0.17 -10.56; Si -2.43 0.17 -10.56; Ti 4.29 -0.89 9.94; Ti -2.41 -2.57 -10.61; Si -2.42 2.95 -10.56; Ti -5.20 -0.89 9.94; Si -4.78 -1.17 -10.56; Ti -4.80 1.56 -10.60; Si -7.18 0.16 -10.56"}, "run_times": ["r²SCAN+rVV10 stresses of the perfect crystal, for its lattice, in the DFT code (6 atoms): 131 s on 16 vCPUs (AMD EPYC).", "relaxations with the learned potential PET-MAD, which propose the guest's sites, 3 runs (96 to 111 atoms): 38 to 335 s each on 16 vCPUs (AMD EPYC, Intel Xeon).", "r²SCAN+rVV10 relaxation, 18 runs (96 to 111 atoms): 55 to 872 s each on 8 vCPUs (AMD EPYC, Intel Xeon).", "r²SCAN+rVV10 single point, with a search for lower electronic states, in the DFT code, 9 runs (96 to 111 atoms): 518 to 946 s each on 8 vCPUs (AMD EPYC, Intel Xeon).", "rev-vdW-DF2 stresses of the perfect crystal, for its lattice, in the DFT code (6 atoms): 64 s on 16 vCPUs (AMD EPYC).", "rev-vdW-DF2 single point, with a search for lower electronic states, in the DFT code, 6 runs (96 to 111 atoms): 264 to 406 s each on 8 vCPUs (AMD EPYC, Intel Xeon).", "RPBE+D4 stresses of the perfect crystal, for its lattice, in the DFT code (6 atoms): 67 s on 16 vCPUs (AMD EPYC).", "RPBE+D4 single point, with a search for lower electronic states, in the DFT code, 6 runs (96 to 111 atoms): 161 to 398 s each on 8 vCPUs (AMD EPYC, Intel Xeon)."]}